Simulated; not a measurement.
{"formula": "Rb3LiCo2Br8", "space_group": "P-3m1", "property": "band gap", "method": {"name": "HSE06, without phonons or spin–orbit coupling", "program": "dft", "known_error": "In our tests on 44 magnetic insulators of 3d metals, HSE06 missed the measured gap, mostly an edge of absorption, by 0.7 eV on average, and was usually too wide."}, "notes": ["Whether the gap is direct is judged in the zone of the magnetic cell, which is twice as large as the crystal's primitive cell and folds its bands.", "Excitations within a partly filled d shell can absorb light far below this gap.", "The remaining notes are on the crystal's structure and ground state.", "r²SCAN+U+rVV10 can choose the wrong magnetic order, or give one to a crystal that really has none."], "structure": {"cell": {"a": 7.431, "c": 9.44}, "sites": [["Rb", "1a", 0, 0, 0], ["Rb", "2d", "1/3", "2/3", 0.3806], ["Li", "1b", 0, 0, 0.5], ["Co", "2d", "1/3", "2/3", 0.7865], ["Br", "2d", "1/3", "2/3", 0.0362], ["Br", "6i", 0.1622, 0.8378, 0.682]], "relaxed_in": "r²SCAN+U+rVV10 (U = 2.3 eV on Co)", "starting_structure": "a calculated one from the Alexandria database"}, "values": {"band_gap_eV": 4.06, "gap_type": "indirect, but nearly direct", "least_direct_gap_eV": 4.09, "sizes_of_the_largest_moments_within_atomic_spheres_μB": {"Co": 2.59}}, "ground_state": {"method": "r²SCAN+U+rVV10", "program": "dft", "energy_above_hull_meV_per_atom": 34, "band_gap_eV": 3.1, "magnetic_order": "antiferromagnetic"}, "run_times": {"this_property": ["HSE06 single point with band energies (28 atoms, 8 k-points, bands at 4 k-points, spin-polarised): 70 s on 32 vCPUs (Intel Xeon)."]}}